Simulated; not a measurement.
{"fragment": "Al(CH3CH(CH2)CH3)2(EtCp)", "formula": "AlC15H27", "abbreviations": {"CH3CH(CH2)CH3": "isobutyl, C4H9", "EtCp": "ethylcyclopentadienyl, C7H9"}, "face": "RuAl(110)", "about": "Part of a network of reactions for the thermal atomic layer deposition of RuAl on itself. The slab was cut from the crystal at rev-vdW-DF2's lattice (a = 2.993 Å), and is 6.3 Å thick, with its lowest 50% of atoms held and Al and Ru outermost. In rev-vdW-DF2 its surface energy is 42% above that of the lowest face that was tried, (100), at chemical potentials midway between those of the film's equilibria with its two neighbouring solids. In rev-vdW-DF2's tests of this slab with Cl, CO and an adatom, a finer k-mesh than the energies' moved an energy of adsorption by up to 0.007 eV (0.4%), a wider cell (where the site was the same) by 0.01 eV (0.6%), and more held layers by 0.05 eV (2.7%), where the percentages are of those energies' mean size. The clean slab has no moment in rev-vdW-DF2, but r²SCAN+rVV10 has a magnetic state that is 1 meV an atom lower, which isn't used.", "method": "Plane-wave PAW DFT. rev-vdW-DF2 made the structures and vibrations, from starts that learned potentials proposed, and r²SCAN+rVV10, optB88-vdW and RPBE are single points on those structures. optB88-vdW is close kin to rev-vdW-DF2, so their agreement shows little, and RPBE has no dispersion, so it binds large fragments too weakly. A star marks what is adsorbed. Each fragment is alone in its cell on a clean face, where a film that grows is crowded and rough. Energies are electronic, with no zero-point energy unless they say so. The slab is Al56Ru56, with its lowest 56 atoms held, in a cell of 1.77 nm² by 25 Å, with a dipole correction. Its k-mesh is 2×2 shifted for structures and 3×3 shifted for energies, which are extrapolated from a Gaussian smearing of 0.2 eV. Each energy had a search for lower electronic states. rev-vdW-DF2's also tested for a magnet, and the other methods have spin only where it found one. Free molecules and solids were relaxed in rev-vdW-DF2 too, in cells and meshes of their own, and each method has one cutoff for them and the slab. Atoms count as bonded within 1.22 times the sum of their covalent radii plus 0.1 Å, and hollows of different stacking aren't told apart. Wavenumbers are with the slab held still, so by the reduced mass the stretch of a bond to one of its atoms is too low, by up to about half where that atom is much the lighter.", "search": "The learned potential PET-MAD relaxed 112 starts, which were made by docking it at random sites. It then tried 96 changes to the lowest. Another learned potential relaxed 144 more starts. DFT relaxed 4 of the proposed structures.", "known_errors": ["Against 9 binding energies of H, O and small molecules on Ru, Rh and Ir, derived from measurements, the mean absolute error was 0.33 eV (29% of the mean size) in rev-vdW-DF2, 0.49 (43%) in r²SCAN+rVV10, 0.33 (29%) in optB88-vdW and 0.29 (25%) in RPBE. In rev-vdW-DF2, all of them were too strong. RPBE's error is mostly that of NH₃ and two alkanes, which it binds too weakly or not at all. In rev-vdW-DF2, 7 differences between them of over 0.2 eV (0.61 on average) were 25% off, and 100% had the right sign. So rev-vdW-DF2 missed our pass mark (0.2 eV and 25%, with differences under 50% off and 85% right in sign). Trends between faces are barely tested. No measured case had a halogen, a precursor or a large ligand, or was on Mo or a compound.", "In all 26 whole reactions that were checked against tabulated enthalpies (of metal halides, carbonyls and RuO₄), all four methods put the way from the gaseous precursor to the film too far uphill, by a mean 1.6 to 1.9 eV a molecule (47% to 57% of the mean size). Their spread doesn't show this error, and how it's shared among the steps is unknown.", "A random 75 early fragments were searched again, about three times as hard and from another seed. In rev-vdW-DF2 that found a state over 0.1 eV lower (3% of a mean formation energy) in 6 of them, by at most 0.8 eV. The larger ones among them had had about 50 to 65 starts on PET-MAD, where later ones have 112."], "first_starts_that_became_something_else_on_PET-MAD": {"Al(cyclo[C(CH2CH3)CHCCHCH])(CH3CH(CH2)CH3)2* + H*": 4, "Al(cyclo[C(CHCH3)CHCHCHCH])(CH3CH(CH2)CH3)2* + H*": 2, "Al(cyclo[C(CH2CH3)CCHCHCH])(CH3CH(CH2)CH3)2* + H*": 1, "Al(CH3CH(CH2)CH3)(PhEt)* + CH3CH2CH3*": 1}, "adsorption_energy_eV": {"reaction": "Al(CH3CH(CH2)CH3)2(EtCp)(g) → Al(CH3CH(CH2)CH3)2(EtCp)*", "rev-vdW-DF2": -3.56, "r²SCAN+rVV10": -3.98, "optB88-vdW": -3.38, "RPBE": -0.46, "range": "3.52 eV, 124% of their mean size (0.60 eV without RPBE)", "signs": "agree"}, "formation_energy_eV": {"reaction": "Al(solid) + 15 CH4(g) → Al(CH3CH(CH2)CH3)2(EtCp)* + 16.5 H2(g)", "rev-vdW-DF2": 8.49, "r²SCAN+rVV10": 9.57, "optB88-vdW": 8.44, "RPBE": 14.02, "range": "5.58 eV, 55% of their mean size (1.13 eV without RPBE)", "signs": "agree"}, "desorption": {"about": "Whole, by detailed balance with an ideal gas, assuming that every collision sticks with no barrier, on 15 sites a nm². It may react sooner. The adsorbate's atoms vibrate harmonically on a rigid slab, with imaginary modes and those under 50 cm⁻¹ raised to that, which understates the entropy of what is loosely bound.", "°C": [200, 300, 400], "rev-vdW-DF2_zero_point_change_on_adsorbing_eV": -0.16, "free_energy_of_adsorption_at_10_Pa_eV": {"rev-vdW-DF2": [-1.96, -1.6, -1.24], "r²SCAN+rVV10": [-2.38, -2.02, -1.66], "optB88-vdW": [-1.79, -1.42, -1.06]}, "log10_rate_constant_per_s": {"rev-vdW-DF2": [-17.2, -10.4, -5.6], "r²SCAN+rVV10": [-21.7, -14.1, -8.8], "optB88-vdW": [-15.3, -8.8, -4.3], "range": [6.4, 5.3, 4.5]}, "unbound_at_this_structure_or_too_weakly_bound_for_a_rate_in": ["RPBE"]}, "in_rev-vdW-DF2": {"bonded": "Al to 1 Al and 2 Ru; C to 1 Ru (×5); H to 1 Ru; C to 1 Al", "bonds_to_the_slab_Å": {"Al1–Al(s)": [2.62], "Al1–Ru(s)": [2.62, 2.63], "C2–Ru(s)": [2.54], "H3–Ru(s)": [1.95], "C35–Ru(s)": [2.27], "C36–Ru(s)": [2.25], "C38–Ru(s)": [2.23], "C40–Al(s)": [2.52], "C42–Ru(s)": [2.2]}, "own_bonds_Å": {"Al1–C2": 2.01, "C2–H3": 1.16, "C2–C5": 1.54, "C5–C7": 1.53, "C5–C11": 1.53, "Al1–C15": 2.01, "C15–H16": 1.15, "C15–C18": 1.54, "C18–C20": 1.53, "C18–C24": 1.53, "C28–C32": 1.52, "C32–C35": 1.52, "C35–C36": 1.5, "C36–C38": 1.44, "Al1–C40": 2.07, "C38–C40": 1.52, "C35–C42": 1.45, "C40–C42": 1.52}, "bader_charge_e": -0.5, "bader_charges_e": {"Al1": 2.11, "C2": -0.69, "C5": 0.09, "C7": 0.01, "C11": 0.02, "C15": -0.69, "C18": 0.09, "C20": 0.02, "C24": 0.01, "C28": 0.01, "C32": 0.06, "C35": -0.16, "C36": -0.18, "C38": -0.14, "C40": -0.65, "C42": -0.15}, "work_function_eV": {"clean": 4.91, "with_it": 4.12}, "d_band_centre_of_the_bonded_atoms_when_clean_eV": -0.83, "largest_move_of_a_slab_atom_Å": 0.18, "wavenumbers_cm-1": "47 48 61 77 90 93 97 104 124 131 140 154 174 195 207 225 228 233 241 252 256 278 280 294 330 342 350 358 367 385 392 419 433 439 493 520 551 575 580 627 646 738 743 790 806 808 810 863 874 894 897 919 922 926 930 932 952 953 976 988 993 998 1033 1040 1057 1062 1112 1130 1134 1142 1146 1156 1180 1183 1192 1230 1246 1273 1278 1286 1295 1301 1304 1315 1319 1335 1343 1344 1357 1359 1363 1364 1368 1404 1417 1417 1423 1434 1439 1443 1448 1450 2307 2394 2559 2664 2735 2861 2868 2895 2895 2911 2920 2926 2927 2945 2947 2963 2970 2982 2988 2988 2997 3002 3016 3018 3049 3052 3062", "poses_and_their_eV_above_it_on_the_structures_mesh": [["Al to 1 Al and 2 Ru; C to 1 Ru (×5); H to 1 Ru; C to 1 Al", 0.0], ["Al to 1 Al and 2 Ru; C to 1 Ru (×5); H to 1 Ru; C to 1 Al", 0.12], ["Al to 1 Al and 2 Ru; C to 1 Ru (×5); H to 1 Ru", 0.12]], "structure_Å": "Al1 0.00 0.00 2.10; C2 -1.92 -0.30 2.61; H3 -2.68 -0.25 1.74; H4 -2.23 0.61 3.15; C5 -2.34 -1.57 3.39; H6 -1.81 -2.44 2.96; C7 -3.83 -1.86 3.25; H8 -4.45 -1.01 3.60; H9 -4.10 -2.02 2.17; H10 -4.14 -2.77 3.78; C11 -1.95 -1.46 4.87; H12 -2.23 -2.38 5.42; H13 -0.87 -1.31 4.99; H14 -2.47 -0.61 5.35; C15 1.06 1.61 2.66; H16 1.62 2.22 1.86; H17 1.93 1.19 3.20; C18 0.34 2.66 3.54; H19 -0.60 2.95 3.03; C20 -0.01 2.06 4.91; H21 -0.65 1.17 4.82; H22 -0.53 2.79 5.54; H23 0.91 1.76 5.44; C24 1.19 3.92 3.73; H25 0.68 4.65 4.38; H26 1.40 4.41 2.77; H27 2.15 3.66 4.19; C28 2.98 -6.26 2.86; H29 2.79 -6.88 1.93; H30 3.99 -5.83 2.81; H31 2.95 -6.99 3.68; C32 1.89 -5.21 3.03; H33 0.90 -5.68 2.97; H34 1.98 -4.82 4.07; C35 1.90 -3.97 2.15; C36 3.10 -3.08 2.12; H37 4.05 -3.42 2.54; C38 2.67 -1.71 2.20; H39 3.31 -0.95 2.67; C40 1.17 -1.67 2.46; H41 1.05 -1.51 3.57; C42 0.74 -3.10 2.18; H43 -0.16 -3.46 2.67; Al(s) 0.90 -1.25 -0.01; Ru(s) -1.65 -0.36 0.09; Ru(s) 0.93 1.45 0.12; Ru(s) 0.88 -3.87 0.12; Ru(s) 3.35 -2.10 0.11"}, "doubts": ["Some of these results are doubtful; see the notes after them."], "notes_on_the_results": {"doubts": ["It has a ring that lies on the slab, and holds its Al by only one carbon, so it's well on the way to splitting.", "In DFT 1 of its 4 starts didn't stay whole, and the lowest of those became Al(CH3CH(CH2)CH3)2* + (EtCp)*, so this minimum may be a high and short-lived one, whose energy is no guide to how strongly the face binds it."]}, "run_times": ["a search for a fragment's poses with the learned potential PET-MAD (155 atoms): 2,289 s on 16 vCPUs (AMD EPYC).", "relaxations with a learned potential, and not DFT (155 atoms): 71 s on one shared H100.", "rev-vdW-DF2 relaxation of a slab, 5 runs (112 to 155 atoms): 59 to 1,385 s each on 16 vCPUs (AMD EPYC, Intel Xeon).", "rev-vdW-DF2 single point on a slab, with a search for lower electronic states, 3 runs (112 to 155 atoms): 43 to 1,091 s each on 16 vCPUs (AMD EPYC, Intel Xeon).", "r²SCAN+rVV10 single point on a slab, with a search for lower electronic states, 2 runs (112 to 155 atoms): 177 to 334 s each on 16 vCPUs (AMD EPYC).", "optB88-vdW single point on a slab, with a search for lower electronic states, 2 runs (112 to 155 atoms): 104 to 302 s each on 16 vCPUs (AMD EPYC, Intel Xeon).", "RPBE single point on a slab, with a search for lower electronic states, 2 runs (112 to 155 atoms): 66 to 69 s each on 16 vCPUs (AMD EPYC).", "rev-vdW-DF2 force constants of an adsorbate by finite differences in the DFT code, 8 runs (155 atoms): 736 to 1,410 s each on 16 vCPUs (AMD EPYC, Intel Xeon)."]}